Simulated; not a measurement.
{"formula": "PrPtAl", "space_group": "Pnma", "property": "relaxed structure and formation energy", "method": {"name": "r²SCAN", "program": "our DFT code", "known_error": "On compounds of trivalent lanthanides with 4f in the core in our tests, it missed measured volumes by 1.5% and five formation enthalpies by 0.1 eV per atom on average. Its competing phases and elements may have used one too. Put on one zero, their energies agreed within 0.13 meV per atom in nine of ten, but about one magnetic run in fifty ended in another state."}, "notes": ["A learned potential took the relaxation's first steps, and DFT finished it. No distortion of lower symmetry was looked for, except any that an order of spins or orbitals brings, so the crystal may be unstable against one.", "The values with spin–orbit coupling rest on a further run, with no atom moved. All the others leave it out. In our tests on six compounds, our DFT code and VASP differed by 0.01 eV per atom on average in the coupling's effect on the formation energy. The coupling's change in the states at the Fermi level is from a coarse mesh of k-points, which in our tests left it up to 0.06 per eV per atom off.", "The hull is built from a list of measured and predicted phases of these elements, in the same method. Most of those were relaxed by a learned potential and then loosely by DFT, which in a few left the potential's cell as it was.", "The states at the Fermi level are averaged over about 0.1 eV.", "The formation energy is relative to double hcp Pr, fcc Pt and fcc Al.", "Pr is calculated as trivalent, with its 4f electrons held in the core, so their moment and levels are left out. Its PAW file is pslibrary's, regenerated with an added f projector that was set by agreement with VASP.", "Holding 4f in the core leaves false steps in formation energy from one lanthanide to the next. The energy above the hull mostly cancels these steps. A frozen 4f shell overstates the lanthanides' contraction. In our r²SCAN tests against measured cells, insulators' volumes were typically 2% too large with Pr or Nd and 1 to 2% too small with Dy to Tm, against 0.5% too large with Y, La or Lu.", "Its values with spin–orbit coupling are our DFT code's without it, plus the changes that VASP finds in r²SCAN, since our DFT code can't add it with our PAW files that hold 4f electrons in the core."], "caution": "Some of these results are doubtful; see the notes after them.", "structure": {"cell": {"a": 7.227, "b": 4.519, "c": 7.821}, "sites": [["Pr", "4c", 0.031, 0.25, 0.1803], ["Pt", "4c", 0.2864, 0.25, 0.8873], ["Al", "4c", 0.1428, 0.25, 0.5669]], "relaxed_in": "r²SCAN", "before_relaxation": {"source": "a calculated one from the Materials Project", "space_group": "Pnma", "cell": {"a": 7.241, "b": 4.495, "c": 7.828}, "sites": [["Pr", "4c", 0.0286, 0.25, 0.1815], ["Pt", "4c", 0.2859, 0.25, 0.8893], ["Al", "4c", 0.1432, 0.25, 0.5676]]}}, "values": {"formation_energy_eV_per_atom": -1.11, "energy_above_hull_meV_per_atom": 0, "band_gap_eV": 0.0, "states_at_fermi_level_per_eV_per_atom": 0.6, "unenhanced_sommerfeld_coefficient_mJ_per_K2_per_mol_of_atoms": 1.41, "density_g_per_cm3": 9.44, "volume_Å3_per_atom": 21.29, "magnetic_order_without_4f_moments": "none", "formation_energy_with_spin_orbit_eV_per_atom": -1.098, "band_gap_with_spin_orbit_eV": 0.0, "states_at_fermi_level_with_spin_orbit_per_eV_per_atom": 0.59, "dimensions_of_bonding": 3, "is_polar": false, "nearest_neighbours_Å": {"Pt–Al": 2.6, "Pr–Pt": 2.94}, "neighbours": {"Pr": "5 Pt (1 at 2.94, 2 at 3.08 and 2 at 3.26 Å), 6 Al at 3.13 to 3.41 Å and 4 Pr (2 at 3.64 and 2 at 3.77 Å)", "Pt": "4 Al (1 at 2.60 and 3 at 2.71 Å) and 5 Pr (1 at 2.94, 2 at 3.08 and 2 at 3.26 Å)", "Al": "4 Pt (1 at 2.60 and 3 at 2.71 Å), 6 Pr at 3.13 to 3.41 Å and 2 Al at 3.23 Å"}, "lowest_mixture_of_other_formulas": [{"formula": "PrPtAl2", "space_group": "Cmcm", "share_of_atoms": 0.667, "formation_energy_eV_per_atom": -1.015, "structure_is_by_analogy": true}, {"formula": "PrPt", "space_group": "Pnma", "share_of_atoms": 0.333, "formation_energy_eV_per_atom": -1.211, "structure_is_from": "the Materials Project"}], "energy_above_that_mixture_meV_per_atom": -30}, "measured": ["The measured magnetic order is ferromagnetic, by high-field magnetisation measurements, on single crystals (quoted by Gupta and Suresh, arXiv:1408.3238, 2014). The calculation holds the 4f electrons of Pr in the core, and so leaves out their moments.", "A real order can be non-collinear, or repeat over a longer distance than any of the few arrangements that are calculated."], "notes_on_the_results": {"notes": ["Learned potentials relaxed some other structures of this formula and put them higher, and DFT didn't calculate them, so one may still be lower. The nearest is in space group P-62m, and is estimated to lie about 30 meV per atom higher.", "The relaxed crystal is itself among the listed phases, one from the Materials Project, and the Materials Project or the COD lists a sample in its space group.", "No lower state came from starting with parallel or opposed spins."]}, "run_times": {"relaxation_and_ground_state": ["The learned potential PET-OMat, first guess at the structure, which DFT may not use (12 atoms): 10 s on 4 vCPUs (AMD EPYC).", "Our DFT code, r²SCAN single point, 7 runs (12 atoms): from 12 s (128 k-points, light settings) to 33 s (128 k-points, spin-polarised, light settings) on 4 vCPUs (AMD EPYC), summing to 2.5 min.", "Our DFT code, r²SCAN single point, 4 runs: from 12 s (12 atoms, 128 k-points, spin-polarised, light settings) to 20 s (24 atoms, 64 k-points, spin-polarised, light settings) on 16 vCPUs (AMD EPYC), summing to 63 s.", "Our DFT code, r²SCAN relaxation, 2 runs (12 atoms): 13 s (160 k-points, 7 steps) and 14 s (360 k-points, 3 steps) on 16 vCPUs (AMD EPYC).", "Our DFT code, r²SCAN single point with band energies (12 atoms, 168 k-points, bands at 176 k-points): 11 s on 16 vCPUs (AMD EPYC)."]}}